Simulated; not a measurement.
{"formula": "MgHfO3", "space_group": "R-3", "property": "surface energy and band edges", "of": {"face": "(0 1 -1 2)", "termination": "2 O, with MgHf at 0.34 Å beneath it as cut"}, "method": {"name": "r²SCAN on a slab, with HSE06 for the band edges that are marked so", "program": "dft", "known_error": "In our tests on ten faces, ionisation energies were on average 0.4 eV off in HSE06 and 0.8 in r²SCAN, and up to 1.1 and 1.7 too low (MgO), and seven faces' affinities 0.3 and 0.4 eV off on average, and up to 0.9 and 1.2; the surface energy is untested."}, "notes": ["The band edges are the crystal's own, and leave out the face's states in the gap.", "The cut breaks 6.7 Hf–O (2.02 Å) and 6.7 Mg–O (2.08 Å) bonds per nm², for the two new faces together.", "The slab is bare and stoichiometric. A learned potential (PET-OMat) chose its cut and starting positions, from which r²SCAN relaxed it, with its middle held. A reconstruction may have been missed.", "The values leave out spin–orbit coupling.", "The remaining notes are on the crystal's structure and ground state.", "The gap in r²SCAN is typically 20 to 30% too narrow, by our tests."], "caution": "Some of these results are doubtful; see the notes after them.", "values": {"surface_energy_J_per_m2": 1.5, "ionisation_energy_eV": 6.44, "electron_affinity_eV": 0.82, "ionisation_energy_hse06_eV": 7.15, "electron_affinity_hse06_eV": 0.38, "gap_at_face_eV": 4.4, "filled_surface_states_above_valence_top_eV": 0.66, "empty_surface_states_below_conduction_bottom_eV": 0.56, "tensile_surface_stress_averaged_over_directions_N_per_m": -0.3, "outer_atoms_move_out_from_slab_middle_A": {"O": -0.07}}, "structure": {"cell": {"a": 5.303, "c": 14.121}, "sites": [["Mg", "6c", 0, 0, 0.145], ["Hf", "6c", 0, 0, 0.3564], ["O", "18f", 0.0057, 0.3028, 0.2513]], "relaxed_in": "r²SCAN", "starting_structure": "a calculated one from the Alexandria database", "slab": {"atoms": 50, "thickness_A": 19.2, "surface_cell": {"a": 5.3, "b": 5.62, "gamma": 90.0}}}, "ground_state": {"method": "r²SCAN", "program": "dft", "energy_above_hull_meV_per_atom": 56, "magnetic_order": "none"}, "notes_on_the_results": {"notes": ["The lowest of the face's empty states lies only 1.37 eV under the vacuum level, and so may reach well outside the face.", "The remaining notes are on the crystal's structure and ground state.", "Another structure of this formula, one from Alexandria in space group R3c, lies 24 meV per atom below the crystal."]}, "run_times": {"this_property": ["The learned potential PET-OMat, first guess at the structure, which DFT may not use (10 atoms): 11 s on 4 vCPUs (AMD EPYC).", "The learned potential PET-OMat, screening and relaxations of candidate slabs, 3 runs (at most 128 atoms): from 49 s (1 face) to 5.2 min (14 faces) on 16 vCPUs (Intel Xeon), summing to 7.2 min.", "r²SCAN relaxation in a fixed cell, 6 runs (cell with vacuum): from 8 s (30 atoms, 16 k-points, 6 steps) to 35 s (60 atoms, 12 k-points, 6 steps) on 16 vCPUs, summing to 2.0 min.", "r²SCAN single point, 7 runs: from 7 s (30 atoms, 9 k-points, cell with vacuum) to 30 s (40 atoms, 6 k-points, cell with vacuum) on 4 vCPUs, summing to 2.0 min.", "r²SCAN single point, 5 runs (cell with vacuum): from 10 s (50 atoms, 16 k-points) to 50 s (40 atoms, 12 k-points) on 16 vCPUs, summing to 2.3 min.", "r²SCAN single point with band energies, 3 runs (cell with vacuum): from 17 s (50 atoms, 16 k-points, bands at 14 k-points) to 48 s (60 atoms, 12 k-points, bands at 29 k-points) on 16 vCPUs (AMD EPYC), summing to 1.7 min.", "r²SCAN single point with band energies (10 atoms, 4×4×4 k-mesh, bands at 1 k-point): 4 s on 4 vCPUs (Intel Xeon).", "HSE06 single point with band energies (10 atoms, 4×4×4 k-mesh, bands at 5 k-points): 15 s on 16 vCPUs (AMD EPYC).", "HSE06 single point, 3 runs (cell with vacuum): from 37 s to 50 s (both of those: 30 atoms, 9 k-points) on 16 vCPUs, summing to 2.2 min.", "Together these used 4.3 vCPU-hours.", "These runs were for 3 cuts of its faces together."]}}